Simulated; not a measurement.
{"formula": "C8H5NiS5", "space_group": "P2_1", "property": "effective masses", "method": {"name": "r²SCAN+rVV10 without spin–orbit coupling or phonons, as the bare bands' conductivity masses, averaged over each edge's carriers at 300 K", "program": "The DFT code and BoltzTraP2 26.3.1"}, "notes": ["A carrier's mass is the harmonic mean over directions.", "The distance to the next band is the least at one k-point, among the states within 0.1 eV of the edge.", "The moments are held in their order, which a real crystal may have lost at 300 K. Another order, even of nearly the same energy, can halve or double a heavy mass.", "The remaining notes are on the crystal's structure and ground state.", "Without a U, the gap in r²SCAN+rVV10 of a compound with moments on an open d shell can be several times too narrow.", "r²SCAN+rVV10 can choose the wrong magnetic order, or give one to a crystal that really has none."], "caution": "Some of these results are doubtful; see the notes after them.", "values": {"electron_mass_mₑ": 12, "electron_masses_by_direction_mₑ": {"at 16° from [101]": 5.9, "along b": 26, "at 22° from [10−1]": 28}, "electron_density_of_states_mass_mₑ": 9.3, "effective_density_of_conduction_states_at_300_K_per_cm3": 7.1e+20, "distance_to_the_next_conduction_band_of_its_spin_eV": 0.0, "hole_mass_mₑ": 7.4, "hole_masses_by_direction_mₑ": {"at 11° from the normal to the ab plane": 3.3, "along b": 14, "at 11° from a": 31}, "hole_density_of_states_mass_mₑ": 7.8, "effective_density_of_valence_states_at_300_K_per_cm3": 5.5e+20, "distance_to_the_next_valence_band_of_its_spin_eV": 0.0}, "structure": {"cell": {"a": 5.772, "b": 7.848, "c": 11.663, "beta": 99.62}, "sites": [["Ni", "2a", 0.0265, -0.0033, 0.2712], ["C", "2a", 0.0634, 0.3301, 0.872], ["C", "2a", -0.0312, 0.1227, 0.1113], ["C", "2a", 0.0845, 0.9617, 0.1005], ["C", "2a", 0.1568, 0.9675, 0.5293], ["C", "2a", 0.2506, 0.5895, 0.8557], ["C", "2a", 0.2656, 0.4095, 0.8394], ["C", "2a", 0.3501, 0.0452, 0.4978], ["C", "2a", 0.4476, 0.0132, 0.7229], ["H", "2a", 0.023, 0.1957, 0.8682], ["H", "2a", 0.0424, 0.2466, 0.0988], ["H", "2a", 0.255, 0.946, 0.0752], ["H", "2a", 0.3784, 0.6833, 0.8398], ["H", "2a", 0.4075, 0.3435, 0.8086], ["S", "2a", 0.0827, 0.4159, 0.5726], ["S", "2a", 0.1684, 0.9337, 0.6769], ["S", "2a", 0.3543, 0.0967, 0.3551], ["S", "2a", 0.4235, 0.5937, 0.3895], ["S", "2a", 0.4215, 0.5084, 0.139]], "relaxed_in": "r²SCAN+rVV10", "starting_structure": "a measured one from the Crystallography Open Database"}, "ground_state": {"method": "r²SCAN+rVV10", "program": "dft", "energy_above_hull_meV_per_atom": 272, "magnetic_order": "antiferromagnetic"}, "notes_on_the_results": {"notes": ["The gap of these bands, 0.57 eV, is well under HSE06's, 1.36, but HSE06 can overstate the gaps of such compounds, so either may be the nearer.", "The real crystal may be a metal, without these band edges.", "The magnetic cell is twice as large as the crystal's primitive cell. That folds the bands, so the next band can be the same one, brought from another wavevector."], "on_the_method": {"known_error": "We have no test on magnets or on crystals of molecules or on bands as narrow as its electrons' and holes', whose masses depend strongly on the functional, and whose real carriers often hop as small polarons."}}, "run_times": {"this_property": ["r²SCAN+rVV10 single point with band energies, 6 runs (76 atoms, 48 k-points, spin-polarised): from 38 s (bands at 2 k-points) to 6.4 min (bands at 320 k-points) on 16 vCPUs (AMD EPYC), summing to 23 min.", "BoltzTraP2, band interpolation and Boltzmann transport (76 atoms, 12 bands, 395 irreducible k-points): 5 s on 4 vCPUs (Intel Xeon).", "Together these used 6.0 vCPU-hours."]}}